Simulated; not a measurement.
{"property": "binding energies and charge levels of a defect pair", "host": "wurtzite GaN", "formula": "GaN", "space_group": "P6_3mc", "defect": "Mn on a site of Ga next to an interstitial Ga", "symbol": "Mn_Ga–Ga_i", "method": "The defects' values and the gaps are calculated by DFT, and not measured. The main ones are the hybrid HSE06's, with r²SCAN's beside them where those were obtained. The program is the DFT code, a plane-wave PAW code, at 420 eV, with one mean-value k-point in each supercell. In every functional the cell is held at r²SCAN's lattice, and the host's sites and the distances between them are r²SCAN's. At each charge r²SCAN relaxed many starts in the small cell (sites, bonds made or broken, spins and random moves), and the best of those in the main cell. HSE06 then relaxed the best few at the charges that might be stable, with further starts where a carrier might settle on one atom. Charged cells have Kumagai and Oba's correction (Phys. Rev. B 89, 195205), by our own code, with the static permittivity. Band edges are the perfect crystal's in the same functional, a hybrid's from a coarse mesh plus r²SCAN's change to a fine one, and they aren't shifted to the measured gap. As a check of the size, r²SCAN's lowest structures were relaxed again in the large cell. There is no spin–orbit coupling, dispersion term or vibrational energy. Each run's spin is collinear and fixed. Open shells with no net spin were tried only on dangling bonds in a covalent crystal, or where some moments had turned over by themselves. Holes on separate anions were mostly tried only with parallel spins, so their net spin is undecided.", "known_error": "Against 60 measured levels of pairs, most of them in Si and none a deep one in an oxide, this method's HSE06 missed by 0.09 eV on average and by at most 0.42, so close levels or spins may be in the wrong order, and 14 of the 60 came out metastable or at or beyond a band's edge. Against 18 measured binding energies HSE06 missed by 0.21 eV on average and by at most 0.74, nearly always binding too strongly. Other functionals' values weren't checked against measurements. Levels in wide-gap oxides and nitrides are probably less sure, since they move with the share of exact exchange. The large cell moved about 95% of r²SCAN's levels and bindings by 0.09 eV or less, though it tends to move a layered host's further. Searching 61 defects again, with three times the random moves, found a lower state in HSE06 for 5 of them, by 0.2 to 0.5 eV, and at 7 of 183 stable charges.", "definitions": "The two parts are nearest neighbours of their kinds of site, and an interstitial lies beside its partner or on an atom beside it. A binding energy is the separate parts' energy less the pair's, so it's positive where they attract. At a fixed charge the parts share it in the cheapest way that their counted states allow, which may leave a hole (h⁺) or an electron (e⁻) to the crystal. At a given Fermi level each has its own stable charge, and electrons come and go at that level. A neutral defect is the lowest of its neutral state and its charged ones with their carriers given to the crystal, at the band's edge or self-trapped. Each charge has the lowest sites, shape and spin that were found for it, so a level may join states on unlike sites. Levels are thermodynamic. Stable charges, structures and unlabelled values are HSE06's. A level at or just beyond an edge is of a localised state, and may lie inside the real gap, above all where HSE06's is too narrow. Another functional's values are for the same charges, from its own valence band, and may lie outside its own gap. They're left out where no such state was obtained in it, or its lowest isn't counted. A state isn't counted if a carrier has over 30% of its weight spread on the far half of the atoms, so shallow, hydrogen-like levels are missing, and such a donor or acceptor shows as charged across the gap. Nor is one in which the host breaks down at an extreme charge, by joining its anions with more holes than the parts bring or by further atoms leaving their sites, though most that have a milder charge's shape do count, as do most pairs with v_O at +2. Such states weren't searched in full. A state's energy is its cell's less the perfect cell's, with its electrons exchanged at the valence band's top and no reservoir for its atoms. Its nearest atoms are in Å from its middle. An atom's moment is the spin in its share of the cell, which can be a neighbour's dangling bond's. A small v is a vacancy.", "notes_with_values_in_HSE06_unless_they_name_another_method": ["Some of these results are doubtful; see the notes after them."], "band_gap_eV": {"HSE06": 3.2, "r2SCAN": 2.35}, "binding_energies": {"at_fixed_charge": [{"reaction": "Mn_Ga(-1) + Ga_i(+3) → Mn_Ga–Ga_i(+2)", "binding_eV": {"HSE06": 3.66, "r2SCAN": 3.71, "r2SCAN_in_the_large_cell": 3.71}}, {"reaction": "Mn_Ga(-1) + Ga_i(+2) → Mn_Ga–Ga_i(+1)", "binding_eV": {"HSE06": 2.99, "r2SCAN": 3.25, "r2SCAN_in_the_large_cell": 3.25}}], "by_fermi_level_in_HSE06": [{"fermi_level": "the valence band's top", "reaction": "Mn_Ga(+2) + Ga_i(+3) + 3 e⁻ → Mn_Ga–Ga_i(+2)", "binding_eV": {"HSE06": 0.76}}, {"fermi_level": "mid-gap", "reaction": "Mn_Ga(0) + Ga_i(+3) + e⁻ → Mn_Ga–Ga_i(+2)", "binding_eV": {"HSE06": 3.66}}, {"fermi_level": "the conduction band's bottom", "reaction": "Mn_Ga(-1) + Ga_i(+1) → Mn_Ga–Ga_i(+1) + e⁻", "binding_eV": {"HSE06": 1.82}}], "between_neutral_defects_in_HSE06": {"binding_eV": {"HSE06": 3.42}, "with_their_carriers_in_the_crystal": ["Mn_Ga–Ga_i(+1)", "Ga_i(+1)"]}}, "stable_charges_in_HSE06": [2, 1], "charge_transition_levels": [{"transition": "(+2/+1)", "above_valence_band_eV": {"HSE06": 2.63, "r2SCAN": 1.79, "r2SCAN_in_the_large_cell": 1.79}, "below_conduction_band_in_HSE06_eV": 0.56}], "levels_at_or_just_beyond_an_edge_in_HSE06": [{"transition": "(+1/0)", "above_valence_band_eV": {"HSE06": 3.27, "r2SCAN": 2.49, "r2SCAN_in_the_large_cell": 2.5}, "below_conduction_band_in_HSE06_eV": -0.07}], "parts_alone": {"Mn_Ga": {"stable_charges_in_HSE06": [2, 1, 0, -1], "charge_transition_levels": [{"transition": "(+2/+1)", "above_valence_band_eV": {"HSE06": 0.44, "r2SCAN": 0.38, "r2SCAN_in_the_large_cell": 0.4}, "below_conduction_band_in_HSE06_eV": 2.76}, {"transition": "(+1/0)", "above_valence_band_eV": {"HSE06": 0.86, "r2SCAN": 0.81, "r2SCAN_in_the_large_cell": 0.8}, "below_conduction_band_in_HSE06_eV": 2.34}, {"transition": "(0/-1)", "above_valence_band_eV": {"HSE06": 1.6, "r2SCAN": 1.42, "r2SCAN_in_the_large_cell": 1.41}, "below_conduction_band_in_HSE06_eV": 1.6}]}, "Ga_i": {"stable_charges_in_HSE06": [3, 2, 1], "charge_transition_levels": [{"transition": "(+3/+2)", "above_valence_band_eV": {"HSE06": 1.97, "r2SCAN": 1.33, "r2SCAN_in_the_large_cell": 1.33}, "below_conduction_band_in_HSE06_eV": 1.23}, {"transition": "(+2/+1)", "above_valence_band_eV": {"HSE06": 2.02, "r2SCAN": 1.51, "r2SCAN_in_the_large_cell": 1.51}, "below_conduction_band_in_HSE06_eV": 1.17}]}}, "states": [{"method": "HSE06", "charge": 4, "stable_for_fermi_levels_eV": null, "net_spin_μB": 3, "structure": "One Mn lies between the sites, with 6 N at 1.91 to 2.32 Å and 6 Ga at 2.38 to 2.64 Å. Its largest moments, in μB, are 2.96 on Mn.", "energy_eV": {"HSE06": -3896.41}, "of_which_Kumagai_Oba_correction_eV": 3.128}, {"method": "HSE06", "charge": 3, "stable_for_fermi_levels_eV": null, "net_spin_μB": 4, "structure": "One Mn lies between the sites, with 6 N at 1.95 to 2.47 Å and 6 Ga at 2.36 to 2.63 Å. Its largest moments, in μB, are 3.61 on Mn and 0.14 on N.", "energy_eV": {"HSE06": -3897.115}, "of_which_Kumagai_Oba_correction_eV": 1.901}, {"method": "HSE06", "charge": 2, "stable_for_fermi_levels_eV": [0.0, 2.63], "net_spin_μB": 5, "structure": "One Mn lies between the sites, with 6 N at 2.03 to 2.50 Å and 6 Ga at 2.38 to 2.54 Å. Its largest moments, in μB, are 4.27 on Mn, 0.13 on N, 0.13 on N and 0.13 on N.", "energy_eV": {"HSE06": -3897.294}, "of_which_Kumagai_Oba_correction_eV": 0.956, "nearest_atoms": ["Mn 0.00 0.00 0.00", "N 1.60 0.92 0.86", "N -1.60 0.92 0.86", "N 0.00 -1.84 0.86", "Ga -1.75 1.01 -1.25", "Ga 1.76 1.01 -1.25", "Ga 0.00 -2.03 -1.25", "N 0.00 1.82 -1.71", "N -1.57 -0.91 -1.71", "N 1.58 -0.91 -1.71", "Ga 1.70 -0.99 1.61", "Ga -1.71 -0.98 1.61", "Ga 0.00 1.97 1.61"]}, {"method": "HSE06", "charge": 1, "stable_for_fermi_levels_eV": [2.63, 3.2], "net_spin_μB": 4, "structure": "One Mn lies between the sites, with 4 N at 1.91 to 2.49 Å and 5 Ga at 2.19 to 2.54 Å. Of the host's other atoms, these have drawn apart: N–Ga from 1.95 to 2.58 Å and N–Ga from 1.95 to 2.57 Å. Its largest moments, in μB, are 3.69 on Mn.", "energy_eV": {"HSE06": -3894.66}, "of_which_Kumagai_Oba_correction_eV": 0.31, "nearest_atoms": ["Mn 0.00 0.00 0.00", "N 0.67 -1.77 0.29", "N -1.20 1.46 0.29", "Ga -1.48 -0.85 1.37", "N 1.94 1.12 0.42", "Ga -1.25 1.32 -1.69", "Ga 0.52 -1.74 -1.69", "N -1.14 -0.65 -2.11", "Ga 0.41 2.24 1.12", "Ga 2.14 -0.77 1.12"], "next_state_found": {"method": "HSE06", "higher_by_eV": {"HSE06": 0.15}, "net_spin_μB": 4, "structure": "One Mn lies between the sites, with 3 N at 1.96 Å and 6 Ga at 2.34 to 2.50 Å. Its largest moments, in μB, are 3.46 on Mn, 0.14 on N, 0.14 on N and 0.14 on N."}}, {"method": "HSE06", "charge": 0, "stable_for_fermi_levels_eV": null, "net_spin_μB": 3, "structure": "One Mn lies between the sites, with 3 N at 1.91 to 2.22 Å and 5 Ga at 2.16 to 2.52 Å. Of the host's other atoms, these have drawn apart: N–Ga from 1.95 to 2.62 Å and N–Ga from 1.95 to 2.59 Å. Its largest moments, in μB, are 2.91 on Mn.", "energy_eV": {"HSE06": -3891.392}, "of_which_Kumagai_Oba_correction_eV": 0}], "search": {"charges_tried": [-1, 0, 1, 2, 3, 4, 5], "r2SCAN_relaxations_in_the_small_cell": 498, "r2SCAN_relaxations_in_the_main_cell": 58, "HSE06_relaxations": 10}, "host_crystal": {"lattice": "relaxed in r²SCAN", "primitive_cell_Å": ["3.1830 0.0000 0.0000", "-1.5915 2.7566 0.0000", "0.0000 0.0000 5.1833"], "atoms_Å": ["Ga 0.0000 1.8377 0.0001", "Ga 1.5915 0.9189 2.5917", "N 0.0000 1.8377 1.9530", "N 1.5915 0.9189 4.5447"], "static_permittivity_in_r2SCAN_xx_yy_zz": [9.6, 9.6, 10.6], "supercells": {"small": {"atoms": 72, "nearest_image_Å": 9.9}, "main": {"atoms": 156, "nearest_image_Å": 12.6, "matrix": [[3, -1, 1], [-2, -3, 2], [1, -2, -2]], "k_point": [0.23, 0.27, 0.25]}, "large": {"atoms": 312, "nearest_image_Å": 16.4}}}, "notes_on_the_results": {"notes_with_values_in_HSE06_unless_they_name_another_method": ["Mn_Ga–Ga_i(+2) is simply an interstitial Mn, since the Ga has taken the site back, so its binding is the gain from that exchange.", "Mn_Ga–Ga_i(+1) is simply an interstitial Mn, since the Ga has taken the site back, so its binding is the gain from that exchange.", "Mn_Ga–Ga_i(0) is simply an interstitial Mn, since the Ga has taken the site back, so its binding is the gain from that exchange."]}, "run_times": ["search of many r²SCAN relaxations, four at a time, in the small cell, 11 runs (72 to 73 atoms): 862 to 3,059 s each on 16 vCPUs (AMD EPYC, Intel Xeon).", "r²SCAN relaxation, in the main cell, 59 runs: 49 to 850 s each on 8 vCPUs (AMD EPYC, Intel Xeon).", "HSE06 band edges, in the primitive cell (4 atoms): 11 s on 32 vCPUs (AMD EPYC).", "r²SCAN band edges, in the primitive cell, 2 runs (4 atoms): 6 to 9 s each on 32 vCPUs (AMD EPYC).", "HSE06 relaxation, in the main cell, 11 runs: 6 to 17 s each on one H100.", "r²SCAN relaxation, in the large cell: 58 s on 32 vCPUs (AMD EPYC).", "r²SCAN relaxation, in the large cell, 4 runs: 9 to 12 s each on one H100."]}